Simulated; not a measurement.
{"property": "core-level binding energies and their shifts (XPS)", "surface": "AlN(0001), with NH₂ on three in four of the top Al atoms and NH₃ on the rest", "species": "BCl3 (boron trichloride), adsorbed whole. Its B is bonded to 1 N of the surface. It accepts 5 hydrogen bonds.", "structure_from": "r²SCAN+rVV10 in our DFT code relaxed it, after a search with a learned potential. It's the lowest structure found in which the adsorbate stays whole, and its reactions, which may lead lower, weren't searched for. In that functional it lies at -0.92 eV from the clean slab and the free adsorbate.", "series": ["Core levels after adsorption of chlorinating gases on AlN(0001), with NH₂ on three in four of the top Al atoms and NH₃ on the rest, changing the gas", "Core levels after adsorption of BCl3 on NHx-ended nitrides, changing the nitride", "Core levels after adsorption of BCl3 on AlN(0001), changing how the surface is ended"], "slab": "The slab was cut from the bulk crystal, with 4 bilayers, and H on three in four of the back's N atoms, which fills its bands. The lowest 2 bilayers and those H are held. The best arrangements from annealing with the learned potential PET-MAD-S were at most 0.01 eV lower in DFT. Here its cell has 60 N, 48 Al, 36 H, B and 3 Cl in all, on 1.00 nm², which makes 1.00 of the added species per nm². The slab is undoped, so the field of the crystal's spontaneous polarisation isn't screened by carriers. Its lowest empty level lies at its back, which narrows its gap and can take an adsorbate's electron.", "definition": "A binding energy is the energy that takes one electron out of that atom's core shell, with the other electrons relaxed and the nuclei held, as in the main line of an X-ray photoelectron spectrum (XPS). It counts from the clean face's vacuum level, with the substrate's own lines held where they are on the clean face, as spectra are aligned in practice. A measured spectrum counts from the sample's Fermi level, and so lies several eV lower, so it's the distances between the lines here, the substrate's included, that compare with one. A shift is this line less the other, so that a positive one is a higher binding energy. Its initial-state part is the change in the depth of the shell's Kohn–Sham level without a hole, and its final-state part is the rest, which is negative where the hole is better screened. Satellites, multiplets and vibrations are left out.", "method": "Plane-wave PAW DFT in VASP 6.6.1, in r²SCAN, HSE06 and PBEsol, all on that one structure, with a cutoff of 450 eV, real-space projectors, Gaussian smearing of 0.05 eV, the Γ point, and the Coulomb kernel cut off across the vacuum. The PAW files are N_GW, Al_GW, H, B and Cl_GW. Each energy is the difference of two self-consistent total energies, with and without the hole (ΔSCF). The hole is spherical and has no spin, and the rest of the core is frozen. The runs have no spin. The electron leaves the slab. Our own classical correction turns the thin slab, with a hole in every cell, into a thick solid with one hole. It treats the hole as a charge in a layered dielectric (after Komsa and Pasquarello, Phys. Rev. Lett. 110, 095505, 2013), whose permittivity is the slab's own answer to a field in r²SCAN. With a hole the bands' fillings are held, with few or no empty bands, so VASP's warnings of too few bands and of their order are expected. The energy is minimised until a step gains under 3 meV, or for at most 16 steps (twice, if those still gain over 30), in PBEsol from the ground state's orbitals, and then in each other functional from the last one's. That aims at the state which grows out of the ground state, though where the hole pulls an empty level down, electrons can drift into it. Charges are Bader's, from critic2, and count the hole's own. They're only a rough guide to a shift, since a hole makes its atom's basin swell, and the border between two atoms of one element moves easily. So a species' gain of Bader electrons overstates what the hole draws from the slab, most of all where its atom is bonded to the surface. A bond here is a distance within about 0.4 Å of the sum of two covalent radii.", "scale": "The calculation gives only differences, so each functional is made to match one measured line of each element, which no shift depends on: B 1s at 199.98 eV in BCl3 gas (as given by Beach, 1985); Cl 2p3/2 at 207.39 eV in HCl gas (as given by Beach, 1985); N 1s at 405.52 eV in NH3 gas (as given by Jana and Herbert, 2023); Al 2p3/2 at 72.7 eV from the Fermi level in aluminium (as given by Preobrajenski et al., 2021), with HSE06 made to match r²SCAN on AlCl3 gas instead. ", "known_errors": "Our lab check was on OH, water and small molecules on oxides, half of them on TiO₂. r²SCAN missed 14 measured shifts between two lines of one element in one sample by 0.30 eV on average, or 11% of their mean size (HSE06 by 0.31 eV and PBEsol by 0.29 eV), and by 1.1 at most, and had the right sign in 14 of the 14 of 0.2 eV or more. It missed 4 distances between lines of unlike elements by 0.34 eV on average, or 0.16% (HSE06 by 0.26 eV and PBEsol by 0.53 eV), and by 0.5 at most. That met our own marks. It had no case like this one, with such a species on this sort of substrate, so these values' errors may be larger. The scale of Al is set in a metallic crystal, and carries over to other materials less well. On such scales r²SCAN's binding energies of gases were off from measurements by -0.1 to +0.1 eV for Sn, -1.2 to -0.3 eV for Ti, -1.1 to -0.3 eV for Cr, +0.3 to +0.4 eV for Fe and +0.2 to +0.9 eV for Co (at most 0.3%), and no other element was tested. A distance between such a line and another element's has that error too, and shifts between like compounds should be surer. On the molecules by which we chose the PAW files, r²SCAN's shifts differed on average from those of all-electron PySCF, whose whole core relaxes, by 0.10 eV for B (3%; 5 molecules; 0.12 eV in the final-state part alone), 0.09 eV for Cl (3%; 7 molecules; 0.03 eV in the final-state part alone), 0.04 eV for N (1%; 8 molecules; 0.02 eV in the final-state part alone) and 0.15 eV for Al (6%; 6 molecules; 0.09 eV in the final-state part alone). In tests on a few insulators and semiconductors, a line moved by 0.03 eV on average and 0.16 at most with the holes twice as far apart, at the same coverage (21 holes, in PBEsol); by 0.03 eV on average and 0.10 at most with a thicker slab (9 holes, in PBEsol); by 0.01 eV on average and 0.08 at most with a finer k-mesh (15 holes, in PBEsol); by 0.03 eV on average and 0.13 at most with a cutoff of 600 eV and exact projectors (9 holes, in r²SCAN). Between our thin slabs of one compound, the distance of the substrate's own lines from each other varies by up to about 0.4 eV (0.7 in SrTiO₃). No shift of a surface species from a free molecule was checked against measurements, and such a one also has the error of the face's vacuum level. The lines are for this coverage, and include the field of the species in the other cells. In three PBEsol tests outside metals, a quarter of the coverage moved a line by 0.14 to 0.37 eV, or 14 to 27% of the species' change to the vacuum level. A line also depends on its structure: bonds 0.02 Å shorter moved one molecule's Hf 4f by 0.22 eV.", "substrate": {"about": "Its own lines are of a hole on one atom near the clean slab's middle, which is only 6 Å under its outermost atoms, moved by their initial-state shifts to the mean of that element's atoms there.", "doubt": "This polar slab has a field of its own, which tilted the inner levels by about 0.38 eV a bilayer in a PBEsol test of one ending. That lowers the top's lines against the substrate's own by roughly 0.55 eV, which isn't taken out, and can be most of a shift.", "binding_energy_eV": {"Al 2p3/2": {"r²SCAN": 77.44, "HSE06": 77.35, "PBEsol": 77.28}, "N 1s": {"r²SCAN": 400.7, "HSE06": 400.76, "PBEsol": 400.84}}, "standard_deviation_of_those_atoms'_levels_in_r²SCAN_eV": {"Al": 0.2, "N": 0.01}, "electronic_permittivity_in_the_slab's_middle_in_r²SCAN": 4.3, "change_of_the_vacuum_level_from_the_clean_face's_in_r²SCAN_eV": 1.77}, "lines": [{"line": "B 1s", "atom": "B1", "which_is": "B in BCl3, bonded to 3 Cl, and to N of the surface", "atoms_like_it_with_itself": 1, "bond_lengths_ang": {"Cl": [1.85, 1.86, 1.89], "surface N": [1.6]}, "height_over_the_clean_face's_outermost_heavy_atom_ang": 1.8, "binding_energy_eV": {"r²SCAN": 196.53, "HSE06": 196.45, "PBEsol": 196.61}, "shifts": [{"from": "free BCl3's B bonded to 3 Cl", "eV": {"r²SCAN": -3.45, "HSE06": -3.53, "PBEsol": -3.37}, "initial-state_part_in_r²SCAN_eV": -1.99, "final-state_part_in_r²SCAN_eV": -1.46}], "in_r²SCAN": {"bader_charge_without_and_with_the_hole_e": [2.08, 0.7], "species'_gain_of_bader_electrons_with_the_hole": 0.64, "correction_for_the_hole's_images_already_included_eV": 3.71}}, {"line": "Cl 2p3/2", "atom": "Cl2", "which_is": "Cl in BCl3, bonded to B", "atoms_like_it_with_itself": 3, "bond_lengths_ang": {"B": [1.86]}, "hydrogen_bonds": ["accepted from N, 2.26 Å from the H", "accepted from N, 2.30 Å from the H"], "height_over_the_clean_face's_outermost_heavy_atom_ang": 2.5, "binding_energy_eV": {"r²SCAN": 202.99, "HSE06": 202.98, "PBEsol": 203.08}, "shifts": [{"from": "free BCl3's Cl bonded to B", "eV": {"r²SCAN": -3.89, "HSE06": -3.91, "PBEsol": -3.79}, "initial-state_part_in_r²SCAN_eV": -2.54, "final-state_part_in_r²SCAN_eV": -1.35}], "in_r²SCAN": {"bader_charge_without_and_with_the_hole_e": [-0.71, 0.03], "species'_gain_of_bader_electrons_with_the_hole": 0.15, "range_of_the_like_atoms'_initial-state_shifts_from_this_one_eV": [-0.17, 0.04], "correction_for_the_hole's_images_already_included_eV": 3.78}}, {"line": "N 1s", "atom": "N3", "which_is": "surface N bonded to 2 H and Al, and to B of the species", "atoms_like_it_with_itself": 1, "bond_lengths_ang": {"H": [1.03, 1.06], "Al": [2.09], "species B": [1.6]}, "hydrogen_bonds": ["donated to N, 1.78 Å from the H", "donated to N, 2.38 Å from the H", "donated to N, 2.08 Å from the H"], "height_over_the_clean_face's_outermost_heavy_atom_ang": 0.2, "binding_energy_eV": {"r²SCAN": 402.68, "HSE06": 402.74, "PBEsol": 402.67}, "shifts": [{"from": "the substrate's own line", "eV": {"r²SCAN": 1.98, "HSE06": 1.98, "PBEsol": 1.83}, "initial-state_part_in_r²SCAN_eV": 1.33, "final-state_part_in_r²SCAN_eV": 0.65}], "in_r²SCAN": {"bader_charge_without_and_with_the_hole_e": [-1.75, -1.5], "correction_for_the_hole's_images_already_included_eV": 3.47}}], "agreement_of_the_functionals": {"shifts_whose_sign_they_agree_on": 3, "shifts_whose_sign_they_disagree_on": 0, "their_mean_span": "0.14 eV, or 5% of the shifts' mean size"}, "clean_face's_top_atoms'_binding_energies_in_r²SCAN_eV": ["N bonded to 2 H and Al, 0.0 Å deep: 401.50", "N bonded to 3 H and Al, 0.0 Å deep: 403.39", "N bonded to 4 Al, 2.5 Å deep: 400.50"], "structure": {"about": "In Å, with z along the outward normal. The atoms with lines are numbered, and the rest of the species and the slab's nearest atoms follow.", "cell_ang": [[10.752, 0.0, 0.0], [-5.376, 9.311, 0.0], [0.0, 0.0, 24.0]], "atoms": ["B1 0.00 0.00 0.00", "Cl2 0.74 1.56 0.71", "N3 0.19 -0.12 -1.59", "Cl 0.94 -1.44 0.80", "Cl -1.74 -0.10 0.61", "H 1.17 0.15 -1.66", "H 0.20 -1.18 -1.68", "Al -0.11 0.05 -3.65", "H 0.28 2.53 -1.28", "H 1.99 1.78 -1.21", "H -2.11 1.08 -1.38", "H 2.15 -1.86 -1.22", "H -1.87 -1.44 -1.43", "H -3.40 -1.05 -1.37", "N 0.01 -2.94 -1.89", "H 3.03 -0.52 -1.57", "H 0.82 -3.32 -1.43", "N 2.87 -1.50 -1.85", "N 2.71 1.53 -1.87", "H -0.76 -2.98 -1.23", "N 1.67 0.03 -4.28", "N -2.75 -1.61 -1.90", "N -2.84 1.60 -1.88", "N -0.05 3.27 -1.88", "H -3.75 1.15 -1.61", "N -0.98 -1.49 -4.30", "N -0.98 1.58 -4.30", "H -0.95 3.55 -1.50", "Al 2.61 -1.52 -3.77"]}, "run_times": ["the ground state of a slab in VASP, in PBEsol and then r²SCAN and then HSE06, with its answer to a field (148 atoms): 839 s on 16 vCPUs (AMD EPYC).", "a core hole of a slab in VASP, in PBEsol and then r²SCAN and then HSE06, 3 runs (148 atoms): 461 to 669 s each on 16 vCPUs (AMD EPYC, Intel Xeon)."]}